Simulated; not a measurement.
{"formula": "Tl4Pa3SbO12", "space_group": "Im-3m", "property": "spin–orbit splittings at the band edges", "method": {"name": "r²SCAN with spin–orbit coupling", "program": "dft", "known_error": "In our tests on 11 semiconductors with no atom heavier than tellurium, r²SCAN's split-off energies were typically 5% under the measured ones (in Carrier and Wei, arXiv:cond-mat/0403409), while its gaps are usually too narrow, and its spin splittings have had only one test against measurement (Sakano et al., arXiv:1205.3005)."}, "notes": ["The bands, and so the gap, were made self-consistent with spin–orbit coupling, with no atom moved.", "The crystal has an inversion, which with time reversal keeps every level twofold, so no band's spins are split.", "The remaining notes are on the crystal's structure and ground state.", "Few compounds of Pa have been made, so a missing competing phase is likelier than usual.", "Where empty 5f levels set the gap, that in r²SCAN can be far narrower than a hybrid functional's, and we haven't tested it against measurement.", "With spin–orbit coupling a gap in r²SCAN is usually too narrow, so it needn't be nearer the real one than the gap without."], "structure": {"cell": {"a": 8.587}, "sites": [["Tl", "8c", 0.25, 0.25, 0.25], ["Pa", "6b", 0, 0.5, 0.5], ["Sb", "2a", 0, 0, 0], ["O", "12d", 0.25, 0, 0.5], ["O", "12e", 0.2378, 0, 0]], "relaxed_in": "r²SCAN", "starting_structure": "a calculated one from the Alexandria database"}, "values": {"r²SCAN_gap_without_the_coupling_eV": 2.44, "r²SCAN_gap_with_the_coupling_eV": 2.27, "valence_top_at": "H", "conduction_bottom_at": "Γ", "valence_split_off_energy_eV": 0.036, "valence_spin_splitting_meV": 0, "valence_spin_splitting_coefficient_α_eV_Å": 0, "conduction_spin_splitting_meV": 0, "conduction_spin_splitting_coefficient_α_eV_Å": 0}, "ground_state": {"method": "r²SCAN", "program": "dft", "energy_above_hull_meV_per_atom": 34, "magnetic_order": "none"}, "notes_on_the_results": {"notes": ["Without the coupling, the valence edge at H is a threefold level. With it, the edge there is twofold, counting spins, and a fourfold level lies 36 meV lower, which is the split-off energy. The coupling has the reverse of its sign in p orbitals, so papers often give this energy a minus sign.", "Without the coupling, the conduction edge isn't a threefold level that lies clear of the other bands, so it gets no split-off energy."]}, "run_times": {"this_property": ["r²SCAN+SOC single point with band energies (20 atoms, 3×3×3 k-mesh, with a search for the band edges over many further k-points): 22 s on 16 vCPUs (Intel Xeon)."]}}